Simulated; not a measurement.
{"formula": "Tl2SrCdCl6", "space_group": "R-3", "property": "effective masses", "method": {"name": "r²SCAN+rVV10 without spin–orbit coupling or phonons, as the bare bands' conductivity masses, averaged over each edge's carriers at 300 K", "program": "The DFT code and BoltzTraP2 26.3.1", "known_error": "Without spin–orbit coupling, masses in compounds of Tl, Pb, Bi, Po or At can be far off, and in our tests on two lead chalcogenides were about four times the measured ones or more."}, "notes": ["A carrier's mass is the harmonic mean over directions.", "The distance to the next band is the least at one k-point, among the states within 0.1 eV of the edge.", "A density-of-states mass gives the effective density of states at 300 K, and can lie under the conductivity mass where a band isn't parabolic.", "Spin–orbit coupling on its heavy atoms can change the masses markedly.", "Coordinates of k are in the reciprocal axes of the conventional cell.", "The remaining notes are on the crystal's structure and ground state.", "Without spin–orbit coupling, the gap in r²SCAN+rVV10 of a halide of Tl or Pb is typically about 10% too narrow.", "With spin–orbit coupling a gap in r²SCAN+rVV10 is usually too narrow, so it needn't be nearer the real one than the gap without."], "caution": "The crystal's structure or ground state is in some doubt; see the notes after the results.", "values": {"electron_mass_mₑ": 0.81, "electron_masses_by_direction_mₑ": {"in the ab plane": 0.93, "along c": 0.63}, "electron_density_of_states_mass_mₑ": 1.7, "effective_density_of_conduction_states_at_300_K_per_cm3": 5.7e+19, "conduction_bottom_at": "zone-boundary point k = (0, 0.5, 1)", "distance_to_the_next_conduction_band_eV": 0.24, "hole_mass_mₑ": 2.7, "hole_masses_by_direction_mₑ": {"in the ab plane": 2.8, "along c": 2.6}, "hole_density_of_states_mass_mₑ": 2.4, "effective_density_of_valence_states_at_300_K_per_cm3": 9.5e+19, "valence_top_at": "zone-boundary point k = (0, 0, 1.5)", "distance_to_the_next_valence_band_eV": 0.0}, "structure": {"cell": {"a": 7.642, "c": 17.556}, "sites": [["Tl", "6c", 0, 0, 0.269], ["Sr", "3a", 0, 0, 0], ["Cd", "3b", 0, 0, 0.5], ["Cl", "18f", 0.0252, 0.426, 0.2517]], "relaxed_in": "r²SCAN+rVV10", "starting_structure": "a calculated one from the Alexandria database"}, "ground_state": {"method": "r²SCAN+rVV10", "program": "dft", "energy_above_hull_meV_per_atom": 54, "magnetic_order": "none"}, "notes_on_the_results": {"notes": ["The remaining notes are on the crystal's structure and ground state.", "The crystal's relaxation moved far from the starting structure.", "The crystal's relaxation began in space group R3 with 10 atoms in the primitive cell, and ended within 0.03 Å of the higher symmetry of space group R-3."]}, "run_times": {"this_property": ["r²SCAN+rVV10 single point with band energies, 5 runs (10 atoms, 50 k-points): from 4 s (bands at 40 k-points) to 49 s (bands at 320 k-points) on 16 vCPUs, summing to 2.5 min.", "BoltzTraP2, band interpolation and Boltzmann transport (10 atoms, 4 bands, 551 irreducible k-points): 4 s on 4 vCPUs (AMD EPYC).", "Together these used 41 vCPU-minutes."]}}